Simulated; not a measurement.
{"material": "amorphous Mg₀.₆Al₀.₄O₁.₂ on GaN", "family": "amorphous insulators on GaN and silicon carbide", "design": {"channel": "GaN", "host": "Mg", "guest": "Al", "share": 0.4, "nitrogen": 0}, "what": "one periodic stack of amorphous Mg₀.₆Al₀.₄O₁.₂ and GaN(0001), with two interfaces", "formula": "Al24Ga120Mg36H18N120O81", "method": "Quenched from the melt with the learned potential PET-MAD, and partly relaxed in r²SCAN with the channel's inner planes held. The barriers use this stack's line-up, HSE06 edges for the channel, and dielectric-dependent PBE0 edges for the vibrating glass. The channel is two mirrored halves, whose backs are capped with hydrogen and face each other across a gap.", "check_against_measurements": {"summary": "Barriers for holes were compared with 18 photoemission values from three groups, mostly of simple oxides on GaN. A change of insulator within one group's values was 0.63 eV off, against 1.03 eV for predicting no change, but among the metal oxides alone it was hardly better than predicting no change. Barriers for electrons failed the same check (1.6 eV off, no better than no change), and oxynitrides, the interface's own dipole and the other properties are unchecked.", "properties": {"barrier for holes": {"bar": "missed, with an error in a change of 0.63 eV, where 0.5 was allowed and predicting no change gives 1.03", "least_change_taken_as_resolved": "0.65 eV"}}, "failed": {"barrier for electrons": "an error in a change of 1.63 eV, against a bar of 0.50 and 1.60 for predicting no change"}}, "known_limit": "Against 12 measured cases on GaN and SiC, ten of this method's conduction edges were within about 0.8 eV, as often high as low. MgO's was about 3 eV too low, and that of an oxide of Al and Ti 1.5 eV too high. So a change in the barrier for electrons between insulators was no better than predicting none.", "caveats": ["By our own rule, a cell is partly crystallised if its cations' strongest Bragg peak is over half a perfect crystal's. Glassy ones have 0.15 to 0.4 of it, and some lie between.", "The hybrid's gaps of these glasses can miss those of real films by about 2 eV either way. Silica's is 9.9 eV against a measured 8.9 (Afanas'ev and Stesmans, 2000), and MgO's barriers on GaN are 2.3 eV for holes and 0.1 for electrons, against a measured 1.2 and 2.8 (Supardan and colleagues, 2019)."], "why_null": "On GaN, this method put the conduction edge about 3 eV too low for MgO, and 1.5 eV too high for an oxide of Al and Ti, so it gives no barrier for electrons for insulators like those.", "against_photoemission": "This very pair wasn't compared. In the check's MgO on GaN, the insulator's conduction edge over the channel's valence edge is 2.91 eV below one group's measured value, and the barrier for holes is 1.12 eV above one group's measured value. This design may miss by another amount.", "quench_ps": 13.8, "partly_crystallised": false, "strongest_bragg_peak_of_the_cations": 0.239, "barriers_ev": {"electrons": null, "holes": 1.8}, "r2scan_gap_at_one_k_point_ev": 2.123, "largest_force_left_ev_angstrom": 0.045, "structure_from_learned_potential": {"lattice_angstrom": [[9.567, 5.524, 0.0], [-9.567, 5.524, 0.0], [0.0, 0.0, 46.046]], "sites_fractional": [["Ga", 0.9959, 0.4997, 0.6094], ["Ga", 0.1647, 0.8335, 0.6089], ["Ga", 0.9986, 0.9994, 0.6085], ["Ga", 0.1625, 0.3344, 0.6082], ["Ga", 0.3286, 0.6652, 0.6075], ["Ga", 0.3291, 0.165, 0.6098], ["Ga", 0.4982, 0.4988, 0.6071], ["Ga", 0.6678, 0.8325, 0.6103], ["Ga", 0.5002, 0.9983, 0.6085], ["Ga", 0.6639, 0.3286, 0.6095], ["Ga", 0.8343, 0.6694, 0.6088], ["Ga", 0.8296, 0.1618, 0.6098], ["N", 0.1623, 0.6655, 0.595], ["N", 0.333, 0.999, 0.5953], ["N", 0.1644, 0.1682, 0.5955], ["N", 0.3311, 0.4992, 0.5945], ["N", 0.4995, 0.8301, 0.5957], ["N", 0.4979, 0.3305, 0.5956], ["N", 0.6664, 0.6665, 0.5954], ["N", 0.8323, 0.9989, 0.5949], ["N", 0.6659, 0.165, 0.5951], ["N", 0.829, 0.4991, 0.5959], ["N", 0.9993, 0.8337, 0.5947], ["N", 0.9945, 0.3317, 0.5957], ["Ga", 0.1658, 0.6666, 0.5527], ["Ga", 0.3334, 0.9999, 0.553], ["Ga", 0.1666, 0.1668, 0.5529], ["Ga", 0.3329, 0.4998, 0.5523], ["Ga", 0.5006, 0.8331, 0.553], ["Ga", 0.4998, 0.3324, 0.553], ["Ga", 0.6671, 0.6674, 0.5528], ["Ga", 0.8332, 0.0, 0.5529], ["Ga", 0.6669, 0.1666, 0.5528], ["Ga", 0.8327, 0.4998, 0.5531], ["Ga", 0.0001, 0.8334, 0.5526], ["Ga", 0.9989, 0.333, 0.5531], ["N", 0.0, 0.5, 0.539], ["N", 0.1667, 0.8333, 0.539], ["N", 0.0, 0.0, 0.539], ["N", 0.1667, 0.3333, 0.539], ["N", 0.3333, 0.6667, 0.539], ["N", 0.3333, 0.1667, 0.539], ["N", 0.5, 0.5, 0.539], ["N", 0.6667, 0.8333, 0.539], ["N", 0.5, 0.0, 0.539], ["N", 0.6667, 0.3333, 0.539], ["N", 0.8333, 0.6667, 0.539], ["N", 0.8333, 0.1667, 0.539], ["Ga", 0.0, 0.5, 0.4965], ["Ga", 0.1667, 0.8333, 0.4965], ["Ga", 0.0, 0.0, 0.4965], ["Ga", 0.1667, 0.3333, 0.4965], ["Ga", 0.3333, 0.6667, 0.4965], ["Ga", 0.3333, 0.1667, 0.4965], ["Ga", 0.5, 0.5, 0.4965], ["Ga", 0.6667, 0.8333, 0.4965], ["Ga", 0.5, 0.0, 0.4965], ["Ga", 0.6667, 0.3333, 0.4965], ["Ga", 0.8333, 0.6667, 0.4965], ["Ga", 0.8333, 0.1667, 0.4965], ["N", 0.1667, 0.6667, 0.4826], ["N", 0.3333, 1.0, 0.4826], ["N", 0.1667, 0.1667, 0.4826], ["N", 0.3333, 0.5, 0.4826], ["N", 0.5, 0.8333, 0.4826], ["N", 0.5, 0.3333, 0.4826], ["N", 0.6667, 0.6667, 0.4826], ["N", 0.8333, 1.0, 0.4826], ["N", 0.6667, 0.1667, 0.4826], ["N", 0.8333, 0.5, 0.4826], ["N", 0.0, 0.8333, 0.4826], ["N", 1.0, 0.3333, 0.4826], ["Ga", 0.1667, 0.6667, 0.4401], ["Ga", 0.3333, 1.0, 0.4401], ["Ga", 0.1667, 0.1667, 0.4401], ["Ga", 0.3333, 0.5, 0.4401], ["Ga", 0.5, 0.8333, 0.4401], ["Ga", 0.5, 0.3333, 0.4401], ["Ga", 0.6667, 0.6667, 0.4401], ["Ga", 0.8333, 1.0, 0.4401], ["Ga", 0.6667, 0.1667, 0.4401], ["Ga", 0.8333, 0.5, 0.4401], ["Ga", 0.0, 0.8333, 0.4401], ["Ga", 1.0, 0.3333, 0.4401], ["N", 0.0, 0.5, 0.4262], ["N", 0.1667, 0.8333, 0.4262], ["N", 0.0, 0.0, 0.4262], ["N", 0.1667, 0.3333, 0.4262], ["N", 0.3333, 0.6667, 0.4262], ["N", 0.3333, 0.1667, 0.4262], ["N", 0.5, 0.5, 0.4262], ["N", 0.6667, 0.8333, 0.4262], ["N", 0.5, 0.0, 0.4262], ["N", 0.6667, 0.3333, 0.4262], ["N", 0.8333, 0.6667, 0.4262], ["N", 0.8333, 0.1667, 0.4262], ["Ga", 0.0, 0.5, 0.3837], ["Ga", 0.1667, 0.8333, 0.3837], ["Ga", 0.0, 0.0, 0.3837], ["Ga", 0.1667, 0.3333, 0.3837], ["Ga", 0.3333, 0.6667, 0.3837], ["Ga", 0.3333, 0.1667, 0.3837], ["Ga", 0.5, 0.5, 0.3837], ["Ga", 0.6667, 0.8333, 0.3837], ["Ga", 0.5, 0.0, 0.3837], ["Ga", 0.6667, 0.3333, 0.3837], ["Ga", 0.8333, 0.6667, 0.3837], ["Ga", 0.8333, 0.1667, 0.3837], ["N", 0.1667, 0.6667, 0.3698], ["N", 0.3333, 1.0, 0.3698], ["N", 0.1667, 0.1667, 0.3698], ["N", 0.3333, 0.5, 0.3698], ["N", 0.5, 0.8333, 0.3698], ["N", 0.5, 0.3333, 0.3698], ["N", 0.6667, 0.6667, 0.3698], ["N", 0.8333, 1.0, 0.3698], ["N", 0.6667, 0.1667, 0.3698], ["N", 0.8333, 0.5, 0.3698], ["N", 0.0, 0.8333, 0.3698], ["N", 1.0, 0.3333, 0.3698], ["H", 0.3333, 1.0, 0.3477], ["H", 0.1667, 0.1667, 0.3477], ["H", 0.3333, 0.5, 0.3477], ["H", 0.5, 0.8333, 0.3477], ["H", 0.6667, 0.6667, 0.3477], ["H", 0.6667, 0.1667, 0.3477], ["H", 0.8333, 0.5, 0.3477], ["H", 0.0, 0.8333, 0.3477], ["H", 1.0, 0.3333, 0.3477], ["Ga", 0.9955, 0.5003, 0.9986], ["Ga", 0.1746, 0.8352, 0.9989], ["Ga", 0.0122, 0.0039, 0.9983], ["Ga", 0.1761, 0.3387, 0.9998], ["Ga", 0.3352, 0.6681, 0.0021], ["Ga", 0.3392, 0.1678, 0.9978], ["Ga", 0.5023, 0.5029, 0.0018], ["Ga", 0.6691, 0.83, 0.9976], ["Ga", 0.4987, 0.9958, 0.0007], ["Ga", 0.6659, 0.3358, 0.9995], ["Ga", 0.8416, 0.6688, 0.9997], ["Ga", 0.8373, 0.1668, 0.0076], ["N", 0.1644, 0.6635, 0.0135], ["N", 0.3366, 0.0007, 0.0143], ["N", 0.1738, 0.172, 0.0133], ["N", 0.3361, 0.5034, 0.0155], ["N", 0.5058, 0.8334, 0.0143], ["N", 0.5026, 0.3361, 0.0147], ["N", 0.6738, 0.6694, 0.0134], ["N", 0.8388, 0.9991, 0.0128], ["N", 0.668, 0.1668, 0.013], ["N", 0.8324, 0.4994, 0.0145], ["N", 0.0073, 0.8358, 0.0134], ["N", 0.0043, 0.3354, 0.0133], ["Ga", 0.166, 0.6666, 0.0561], ["Ga", 0.3329, 0.0003, 0.0562], ["Ga", 0.1683, 0.1674, 0.0557], ["Ga", 0.3339, 0.5003, 0.0571], ["Ga", 0.5013, 0.8333, 0.0565], ["Ga", 0.4997, 0.3332, 0.0564], ["Ga", 0.6679, 0.667, 0.056], ["Ga", 0.8341, 0.9972, 0.0565], ["Ga", 0.6649, 0.167, 0.0569], ["Ga", 0.8331, 0.5002, 0.0563], ["Ga", 0.0013, 0.8335, 0.0558], ["Ga", 0.003, 0.3362, 0.0569], ["N", 0.0, 0.5, 0.0703], ["N", 0.1667, 0.8333, 0.0703], ["N", 0.0, 0.0, 0.0703], ["N", 0.1667, 0.3333, 0.0703], ["N", 0.3333, 0.6667, 0.0703], ["N", 0.3333, 0.1667, 0.0703], ["N", 0.5, 0.5, 0.0703], ["N", 0.6667, 0.8333, 0.0703], ["N", 0.5, 0.0, 0.0703], ["N", 0.6667, 0.3333, 0.0703], ["N", 0.8333, 0.6667, 0.0703], ["N", 0.8333, 0.1667, 0.0703], ["Ga", 0.0, 0.5, 0.1128], ["Ga", 0.1667, 0.8333, 0.1128], ["Ga", 0.0, 0.0, 0.1128], ["Ga", 0.1667, 0.3333, 0.1128], ["Ga", 0.3333, 0.6667, 0.1128], ["Ga", 0.3333, 0.1667, 0.1128], ["Ga", 0.5, 0.5, 0.1128], ["Ga", 0.6667, 0.8333, 0.1128], ["Ga", 0.5, 0.0, 0.1128], ["Ga", 0.6667, 0.3333, 0.1128], ["Ga", 0.8333, 0.6667, 0.1128], ["Ga", 0.8333, 0.1667, 0.1128], ["N", 0.1667, 0.6667, 0.1267], ["N", 0.3333, 1.0, 0.1267], ["N", 0.1667, 0.1667, 0.1267], ["N", 0.3333, 0.5, 0.1267], ["N", 0.5, 0.8333, 0.1267], ["N", 0.5, 0.3333, 0.1267], ["N", 0.6667, 0.6667, 0.1267], ["N", 0.8333, 1.0, 0.1267], ["N", 0.6667, 0.1667, 0.1267], ["N", 0.8333, 0.5, 0.1267], ["N", 0.0, 0.8333, 0.1267], ["N", 1.0, 0.3333, 0.1267], ["Ga", 0.1667, 0.6667, 0.1692], ["Ga", 0.3333, 1.0, 0.1692], ["Ga", 0.1667, 0.1667, 0.1692], ["Ga", 0.3333, 0.5, 0.1692], ["Ga", 0.5, 0.8333, 0.1692], ["Ga", 0.5, 0.3333, 0.1692], ["Ga", 0.6667, 0.6667, 0.1692], ["Ga", 0.8333, 1.0, 0.1692], ["Ga", 0.6667, 0.1667, 0.1692], ["Ga", 0.8333, 0.5, 0.1692], ["Ga", 0.0, 0.8333, 0.1692], ["Ga", 1.0, 0.3333, 0.1692], ["N", 0.0, 0.5, 0.1831], ["N", 0.1667, 0.8333, 0.1831], ["N", 0.0, 0.0, 0.1831], ["N", 0.1667, 0.3333, 0.1831], ["N", 0.3333, 0.6667, 0.1831], ["N", 0.3333, 0.1667, 0.1831], ["N", 0.5, 0.5, 0.1831], ["N", 0.6667, 0.8333, 0.1831], ["N", 0.5, 0.0, 0.1831], ["N", 0.6667, 0.3333, 0.1831], ["N", 0.8333, 0.6667, 0.1831], ["N", 0.8333, 0.1667, 0.1831], ["Ga", 0.0, 0.5, 0.2256], ["Ga", 0.1667, 0.8333, 0.2256], ["Ga", 0.0, 0.0, 0.2256], ["Ga", 0.1667, 0.3333, 0.2256], ["Ga", 0.3333, 0.6667, 0.2256], ["Ga", 0.3333, 0.1667, 0.2256], ["Ga", 0.5, 0.5, 0.2256], ["Ga", 0.6667, 0.8333, 0.2256], ["Ga", 0.5, 0.0, 0.2256], ["Ga", 0.6667, 0.3333, 0.2256], ["Ga", 0.8333, 0.6667, 0.2256], ["Ga", 0.8333, 0.1667, 0.2256], ["N", 0.1667, 0.6667, 0.2395], ["N", 0.3333, 1.0, 0.2395], ["N", 0.1667, 0.1667, 0.2395], ["N", 0.3333, 0.5, 0.2395], ["N", 0.5, 0.8333, 0.2395], ["N", 0.5, 0.3333, 0.2395], ["N", 0.6667, 0.6667, 0.2395], ["N", 0.8333, 1.0, 0.2395], ["N", 0.6667, 0.1667, 0.2395], ["N", 0.8333, 0.5, 0.2395], ["N", 0.0, 0.8333, 0.2395], ["N", 1.0, 0.3333, 0.2395], ["H", 0.3333, 1.0, 0.2617], ["H", 0.1667, 0.1667, 0.2617], ["H", 0.3333, 0.5, 0.2617], ["H", 0.5, 0.8333, 0.2617], ["H", 0.6667, 0.6667, 0.2617], ["H", 0.6667, 0.1667, 0.2617], ["H", 0.8333, 0.5, 0.2617], ["H", 0.0, 0.8333, 0.2617], ["H", 1.0, 0.3333, 0.2617], ["O", 0.5004, 0.9759, 0.9604], ["O", 0.1983, 0.9763, 0.8914], ["Al", 0.122, 0.5024, 0.6732], ["O", 0.945, 0.4624, 0.9601], ["Mg", 0.7256, 0.8782, 0.8303], ["O", 0.4744, 0.6389, 0.7499], ["O", 0.2794, 0.5082, 0.6947], ["O", 0.7717, 0.1325, 0.8612], ["Al", 0.8061, 0.4897, 0.9414], ["O", 0.7835, 0.5698, 0.8176], ["O", 0.8722, 0.3773, 0.7485], ["Mg", 0.6147, 0.5459, 0.7932], ["Mg", 0.4615, 0.0341, 0.7822], ["Mg", 0.9988, 0.1616, 0.6708], ["O", 0.0661, 0.325, 0.8088], ["Al", 0.342, 0.5033, 0.6599], ["Mg", 0.2092, 0.8123, 0.8837], ["O", 0.495, 0.2357, 0.7888], ["Al", 0.4468, 0.8595, 0.8289], ["O", 0.9979, 0.8172, 0.7982], ["O", 0.1484, 0.1847, 0.9041], ["O", 0.3165, 0.1436, 0.6492], ["O", 0.3912, 0.4287, 0.7946], ["Mg", 0.5141, 0.1434, 0.9373], ["O", 0.6108, 0.1142, 0.7528], ["O", 0.699, 0.8537, 0.65], ["Al", 0.007, 0.063, 0.9284], ["Mg", 0.817, 0.3111, 0.6723], ["Mg", 0.0143, 0.3476, 0.9434], ["O", 0.5052, 0.8527, 0.6935], ["Al", 0.3491, 0.8239, 0.9441], ["O", 0.6865, 0.8387, 0.9579], ["Mg", 0.3308, 0.8278, 0.6688], ["Mg", 0.1383, 0.3442, 0.7232], ["O", 0.0031, 0.995, 0.6489], ["O", 0.2013, 0.0339, 0.7521], ["O", 0.8127, 0.4054, 0.9068], ["Mg", 0.3798, 0.6768, 0.8783], ["O", 0.3825, 0.1826, 0.9604], ["Al", 0.9953, 0.6856, 0.6727], ["Mg", 0.9078, 0.7137, 0.7628], ["O", 0.9622, 0.4739, 0.853], ["O", 0.1958, 0.5072, 0.7538], ["O", 0.8906, 0.8675, 0.7468], ["O", 0.6561, 0.74, 0.7981], ["O", 0.6777, 0.5296, 0.9206], ["O", 0.5512, 0.3884, 0.7019], ["O", 0.3155, 0.0218, 0.6947], ["Mg", 0.3298, 0.235, 0.7734], ["Al", 0.7422, 0.1485, 0.8249], ["O", 0.9166, 0.8846, 0.9146], ["O", 0.6763, 0.1134, 0.6984], ["O", 0.052, 0.0055, 0.9601], ["O", 0.855, 0.8474, 0.8493], ["O", 0.9854, 0.5026, 0.6498], ["Mg", 0.0415, 0.0411, 0.7312], ["O", 0.3558, 0.5372, 0.9088], ["Mg", 0.207, 0.8822, 0.7269], ["O", 0.3776, 0.8259, 0.9063], ["O", 0.1882, 0.3839, 0.9605], ["O", 0.8223, 0.1482, 0.6504], ["O", 0.4893, 0.5012, 0.6478], ["Al", 0.8018, 0.4327, 0.8331], ["Mg", 0.0, 0.8863, 0.8777], ["O", 0.325, 0.2259, 0.8526], ["O", 0.8182, 0.0604, 0.8061], ["O", 0.2061, 0.8336, 0.9592], ["O", 0.9971, 0.3498, 0.6951], ["Mg", 0.3839, 0.6851, 0.7176], ["Mg", 0.5011, 0.3707, 0.9418], ["O", 0.711, 0.6946, 0.7025], ["Mg", 0.6504, 0.4886, 0.6648], ["O", 0.0305, 0.7562, 0.853], ["Mg", 0.4862, 0.1447, 0.6682], ["Mg", 0.8116, 0.186, 0.7352], ["Mg", 0.8307, 0.2279, 0.8983], ["Mg", 0.691, 0.0049, 0.9426], ["O", 0.0369, 0.3922, 0.9021], ["O", 0.1347, 0.657, 0.6917], ["Al", 0.9903, 0.1559, 0.791], ["Mg", 0.0132, 0.4235, 0.7779], ["O", 0.7152, 0.5315, 0.7564], ["Mg", 0.2561, 0.325, 0.8273], ["O", 0.0525, 0.6758, 0.908], ["O", 0.1579, 0.8293, 0.6491], ["O", 0.6572, 0.3198, 0.6502], ["O", 0.6421, 0.1007, 0.9139], ["Al", 0.3397, 0.4801, 0.7625], ["O", 0.3692, 0.8528, 0.739], ["O", 0.8383, 0.6806, 0.65], ["O", 0.647, 0.3397, 0.8518], ["O", 0.1682, 0.3632, 0.6487], ["O", 0.1194, 0.5907, 0.8042], ["O", 0.8986, 0.1412, 0.9348], ["O", 0.5107, 0.9921, 0.6488], ["Al", 0.9817, 0.5124, 0.8923], ["O", 0.5528, 0.8313, 0.854], ["O", 0.0739, 0.7063, 0.7491], ["O", 0.3439, 0.6768, 0.9613], ["Al", 0.8979, 0.7425, 0.8298], ["Mg", 0.7453, 0.7231, 0.935], ["O", 0.9863, 0.1824, 0.752], ["Al", 0.5481, 0.9743, 0.7256], ["O", 0.8447, 0.543, 0.6972], ["Al", 0.8481, 0.841, 0.6703], ["O", 0.4803, 0.5117, 0.9623], ["O", 0.8346, 0.9723, 0.695], ["Al", 0.6632, 0.9824, 0.6703], ["O", 0.3019, 0.333, 0.7409], ["Al", 0.6972, 0.5357, 0.7184], ["Al", 0.1038, 0.4734, 0.8325], ["O", 0.1373, 0.1289, 0.7986], ["Al", 0.3459, 0.5299, 0.9463], ["O", 0.2936, 0.7715, 0.8493], ["Al", 0.7578, 0.8473, 0.7241], ["O", 0.8663, 0.6656, 0.9594], ["Mg", 0.988, 0.5389, 0.7239], ["O", 0.4421, 0.8119, 0.7923], ["O", 0.237, 0.4705, 0.8527], ["O", 0.2742, 0.9369, 0.8007], ["Mg", 0.046, 0.8213, 0.9374], ["O", 0.5467, 0.05, 0.8253], ["Mg", 0.1968, 0.3759, 0.8914], ["Mg", 0.3472, 0.2474, 0.7079], ["O", 0.1451, 0.1488, 0.6957], ["Mg", 0.1502, 0.7648, 0.8226], ["Mg", 0.477, 0.2078, 0.832], ["Mg", 0.6363, 0.3881, 0.8907], ["Al", 0.5669, 0.7838, 0.7733], ["O", 0.6534, 0.9022, 0.7435], ["Mg", 0.2402, 0.709, 0.7695], ["Al", 0.1445, 0.9738, 0.7883], ["O", 0.4569, 0.244, 0.9063], ["O", 0.6603, 0.3414, 0.9593], ["Mg", 0.5881, 0.9934, 0.8792], ["O", 0.0157, 0.8488, 0.69], ["Mg", 0.6879, 0.3162, 0.7685], ["Al", 0.288, 0.1581, 0.8893], ["O", 0.796, 0.3122, 0.8066], ["O", 0.3083, 0.6421, 0.6481], ["Al", 0.1654, 0.0075, 0.6712]]}, "structure_after_r2scan": {"lattice_angstrom": [[9.567, 5.524, 0.0], [-9.567, 5.524, 0.0], [0.0, 0.0, 46.046]], "sites_fractional": [["Ga", 0.9936, 0.4969, 0.6094], ["Ga", 0.1616, 0.8292, 0.6088], ["Ga", 0.998, 0.9987, 0.6092], ["Ga", 0.1613, 0.3342, 0.6083], ["Ga", 0.3281, 0.6664, 0.6076], ["Ga", 0.3275, 0.1626, 0.6104], ["Ga", 0.4975, 0.4976, 0.6071], ["Ga", 0.6674, 0.8317, 0.6107], ["Ga", 0.4993, 0.997, 0.6089], ["Ga", 0.6621, 0.3267, 0.6102], ["Ga", 0.8335, 0.669, 0.6091], ["Ga", 0.8282, 0.1599, 0.6099], ["N", 0.1605, 0.6621, 0.5947], ["N", 0.331, 0.9967, 0.5956], ["N", 0.1641, 0.1679, 0.5959], ["N", 0.3306, 0.4993, 0.5947], ["N", 0.4998, 0.8299, 0.5956], ["N", 0.4963, 0.3287, 0.5958], ["N", 0.6654, 0.6656, 0.5955], ["N", 0.8318, 0.9974, 0.595], ["N", 0.665, 0.1643, 0.5952], ["N", 0.8273, 0.498, 0.5961], ["N", 0.9981, 0.8334, 0.5947], ["N", 0.993, 0.3298, 0.5955], ["Ga", 0.1655, 0.6661, 0.5527], ["Ga", 0.3332, 0.9996, 0.5533], ["Ga", 0.1665, 0.1667, 0.5533], ["Ga", 0.3329, 0.4999, 0.5525], ["Ga", 0.5008, 0.8332, 0.5531], ["Ga", 0.4996, 0.332, 0.5533], ["Ga", 0.6672, 0.6675, 0.5531], ["Ga", 0.8333, 0.9998, 0.5531], ["Ga", 0.6668, 0.1666, 0.5531], ["Ga", 0.8323, 0.4997, 0.5534], ["Ga", 0.9998, 0.8335, 0.5528], ["Ga", 0.9986, 0.3326, 0.5531], ["N", 0.0, 0.5, 0.539], ["N", 0.1667, 0.8333, 0.539], ["N", 0.0, 0.0, 0.539], ["N", 0.1667, 0.3333, 0.539], ["N", 0.3333, 0.6667, 0.539], ["N", 0.3333, 0.1667, 0.539], ["N", 0.5, 0.5, 0.539], ["N", 0.6667, 0.8333, 0.539], ["N", 0.5, 0.0, 0.539], ["N", 0.6667, 0.3333, 0.539], ["N", 0.8333, 0.6667, 0.539], ["N", 0.8333, 0.1667, 0.539], ["Ga", 0.0, 0.5, 0.4965], ["Ga", 0.1667, 0.8333, 0.4965], ["Ga", 0.0, 0.0, 0.4965], ["Ga", 0.1667, 0.3333, 0.4965], ["Ga", 0.3333, 0.6667, 0.4965], ["Ga", 0.3333, 0.1667, 0.4965], ["Ga", 0.5, 0.5, 0.4965], ["Ga", 0.6667, 0.8333, 0.4965], ["Ga", 0.5, 0.0, 0.4965], ["Ga", 0.6667, 0.3333, 0.4965], ["Ga", 0.8333, 0.6667, 0.4965], ["Ga", 0.8333, 0.1667, 0.4965], ["N", 0.1667, 0.6667, 0.4826], ["N", 0.3333, 1.0, 0.4826], ["N", 0.1667, 0.1667, 0.4826], ["N", 0.3333, 0.5, 0.4826], ["N", 0.5, 0.8333, 0.4826], ["N", 0.5, 0.3333, 0.4826], ["N", 0.6667, 0.6667, 0.4826], ["N", 0.8333, 1.0, 0.4826], ["N", 0.6667, 0.1667, 0.4826], ["N", 0.8333, 0.5, 0.4826], ["N", 0.0, 0.8333, 0.4826], ["N", 1.0, 0.3333, 0.4826], ["Ga", 0.1667, 0.6667, 0.4401], ["Ga", 0.3333, 1.0, 0.4401], ["Ga", 0.1667, 0.1667, 0.4401], ["Ga", 0.3333, 0.5, 0.4401], ["Ga", 0.5, 0.8333, 0.4401], ["Ga", 0.5, 0.3333, 0.4401], ["Ga", 0.6667, 0.6667, 0.4401], ["Ga", 0.8333, 1.0, 0.4401], ["Ga", 0.6667, 0.1667, 0.4401], ["Ga", 0.8333, 0.5, 0.4401], ["Ga", 0.0, 0.8333, 0.4401], ["Ga", 1.0, 0.3333, 0.4401], ["N", 0.0, 0.5, 0.4262], ["N", 0.1667, 0.8333, 0.4262], ["N", 0.0, 0.0, 0.4262], ["N", 0.1667, 0.3333, 0.4262], ["N", 0.3333, 0.6667, 0.4262], ["N", 0.3333, 0.1667, 0.4262], ["N", 0.5, 0.5, 0.4262], ["N", 0.6667, 0.8333, 0.4262], ["N", 0.5, 0.0, 0.4262], ["N", 0.6667, 0.3333, 0.4262], ["N", 0.8333, 0.6667, 0.4262], ["N", 0.8333, 0.1667, 0.4262], ["Ga", 0.0, 0.5, 0.3837], ["Ga", 0.1667, 0.8333, 0.3837], ["Ga", 0.0, 0.0, 0.3837], ["Ga", 0.1667, 0.3333, 0.3837], ["Ga", 0.3333, 0.6667, 0.3837], ["Ga", 0.3333, 0.1667, 0.3837], ["Ga", 0.5, 0.5, 0.3837], ["Ga", 0.6667, 0.8333, 0.3837], ["Ga", 0.5, 0.0, 0.3837], ["Ga", 0.6667, 0.3333, 0.3837], ["Ga", 0.8333, 0.6667, 0.3837], ["Ga", 0.8333, 0.1667, 0.3837], ["N", 0.1667, 0.6667, 0.3698], ["N", 0.3333, 1.0, 0.3698], ["N", 0.1667, 0.1667, 0.3698], ["N", 0.3333, 0.5, 0.3698], ["N", 0.5, 0.8333, 0.3698], ["N", 0.5, 0.3333, 0.3698], ["N", 0.6667, 0.6667, 0.3698], ["N", 0.8333, 1.0, 0.3698], ["N", 0.6667, 0.1667, 0.3698], ["N", 0.8333, 0.5, 0.3698], ["N", 0.0, 0.8333, 0.3698], ["N", 1.0, 0.3333, 0.3698], ["H", 0.3333, 1.0, 0.3477], ["H", 0.1667, 0.1667, 0.3477], ["H", 0.3333, 0.5, 0.3477], ["H", 0.5, 0.8333, 0.3477], ["H", 0.6667, 0.6667, 0.3477], ["H", 0.6667, 0.1667, 0.3477], ["H", 0.8333, 0.5, 0.3477], ["H", 0.0, 0.8333, 0.3477], ["H", 1.0, 0.3333, 0.3477], ["Ga", 0.9943, 0.5014, 0.9985], ["Ga", 0.1739, 0.8367, 0.9988], ["Ga", 0.0115, 0.0044, 0.9986], ["Ga", 0.1751, 0.3404, 0.9999], ["Ga", 0.3344, 0.6695, 0.002], ["Ga", 0.3383, 0.169, 0.9981], ["Ga", 0.5007, 0.5037, 0.0018], ["Ga", 0.668, 0.8307, 0.9978], ["Ga", 0.4978, 0.997, 0.0009], ["Ga", 0.6657, 0.3377, 0.9995], ["Ga", 0.8414, 0.6703, 0.9996], ["Ga", 0.8376, 0.1678, 0.0066], ["N", 0.1639, 0.6648, 0.0135], ["N", 0.3359, 0.0018, 0.0145], ["N", 0.173, 0.1735, 0.0134], ["N", 0.3354, 0.5051, 0.0156], ["N", 0.5051, 0.8345, 0.0144], ["N", 0.5023, 0.3376, 0.0147], ["N", 0.6731, 0.6698, 0.0133], ["N", 0.8384, 0.9998, 0.0129], ["N", 0.6681, 0.1681, 0.0129], ["N", 0.8321, 0.501, 0.0146], ["N", 0.007, 0.8365, 0.0135], ["N", 0.0036, 0.3369, 0.0134], ["Ga", 0.1658, 0.6667, 0.0559], ["Ga", 0.3328, 0.0003, 0.0562], ["Ga", 0.1683, 0.1678, 0.0556], ["Ga", 0.3337, 0.5006, 0.0571], ["Ga", 0.5011, 0.8333, 0.0564], ["Ga", 0.4997, 0.3335, 0.0563], ["Ga", 0.6679, 0.667, 0.0558], ["Ga", 0.834, 0.9976, 0.0563], ["Ga", 0.6651, 0.1671, 0.0567], ["Ga", 0.833, 0.5004, 0.0563], ["Ga", 0.0013, 0.8335, 0.0558], ["Ga", 0.0027, 0.3361, 0.0566], ["N", 0.0, 0.5, 0.0703], ["N", 0.1667, 0.8333, 0.0703], ["N", 0.0, 0.0, 0.0703], ["N", 0.1667, 0.3333, 0.0703], ["N", 0.3333, 0.6667, 0.0703], ["N", 0.3333, 0.1667, 0.0703], ["N", 0.5, 0.5, 0.0703], ["N", 0.6667, 0.8333, 0.0703], ["N", 0.5, 0.0, 0.0703], ["N", 0.6667, 0.3333, 0.0703], ["N", 0.8333, 0.6667, 0.0703], ["N", 0.8333, 0.1667, 0.0703], ["Ga", 0.0, 0.5, 0.1128], ["Ga", 0.1667, 0.8333, 0.1128], ["Ga", 0.0, 0.0, 0.1128], ["Ga", 0.1667, 0.3333, 0.1128], ["Ga", 0.3333, 0.6667, 0.1128], ["Ga", 0.3333, 0.1667, 0.1128], ["Ga", 0.5, 0.5, 0.1128], ["Ga", 0.6667, 0.8333, 0.1128], ["Ga", 0.5, 0.0, 0.1128], ["Ga", 0.6667, 0.3333, 0.1128], ["Ga", 0.8333, 0.6667, 0.1128], ["Ga", 0.8333, 0.1667, 0.1128], ["N", 0.1667, 0.6667, 0.1267], ["N", 0.3333, 1.0, 0.1267], ["N", 0.1667, 0.1667, 0.1267], ["N", 0.3333, 0.5, 0.1267], ["N", 0.5, 0.8333, 0.1267], ["N", 0.5, 0.3333, 0.1267], ["N", 0.6667, 0.6667, 0.1267], ["N", 0.8333, 1.0, 0.1267], ["N", 0.6667, 0.1667, 0.1267], ["N", 0.8333, 0.5, 0.1267], ["N", 0.0, 0.8333, 0.1267], ["N", 1.0, 0.3333, 0.1267], ["Ga", 0.1667, 0.6667, 0.1692], ["Ga", 0.3333, 1.0, 0.1692], ["Ga", 0.1667, 0.1667, 0.1692], ["Ga", 0.3333, 0.5, 0.1692], ["Ga", 0.5, 0.8333, 0.1692], ["Ga", 0.5, 0.3333, 0.1692], ["Ga", 0.6667, 0.6667, 0.1692], ["Ga", 0.8333, 1.0, 0.1692], ["Ga", 0.6667, 0.1667, 0.1692], ["Ga", 0.8333, 0.5, 0.1692], ["Ga", 0.0, 0.8333, 0.1692], ["Ga", 1.0, 0.3333, 0.1692], ["N", 0.0, 0.5, 0.1831], ["N", 0.1667, 0.8333, 0.1831], ["N", 0.0, 0.0, 0.1831], ["N", 0.1667, 0.3333, 0.1831], ["N", 0.3333, 0.6667, 0.1831], ["N", 0.3333, 0.1667, 0.1831], ["N", 0.5, 0.5, 0.1831], ["N", 0.6667, 0.8333, 0.1831], ["N", 0.5, 0.0, 0.1831], ["N", 0.6667, 0.3333, 0.1831], ["N", 0.8333, 0.6667, 0.1831], ["N", 0.8333, 0.1667, 0.1831], ["Ga", 0.0, 0.5, 0.2256], ["Ga", 0.1667, 0.8333, 0.2256], ["Ga", 0.0, 0.0, 0.2256], ["Ga", 0.1667, 0.3333, 0.2256], ["Ga", 0.3333, 0.6667, 0.2256], ["Ga", 0.3333, 0.1667, 0.2256], ["Ga", 0.5, 0.5, 0.2256], ["Ga", 0.6667, 0.8333, 0.2256], ["Ga", 0.5, 0.0, 0.2256], ["Ga", 0.6667, 0.3333, 0.2256], ["Ga", 0.8333, 0.6667, 0.2256], ["Ga", 0.8333, 0.1667, 0.2256], ["N", 0.1667, 0.6667, 0.2395], ["N", 0.3333, 1.0, 0.2395], ["N", 0.1667, 0.1667, 0.2395], ["N", 0.3333, 0.5, 0.2395], ["N", 0.5, 0.8333, 0.2395], ["N", 0.5, 0.3333, 0.2395], ["N", 0.6667, 0.6667, 0.2395], ["N", 0.8333, 1.0, 0.2395], ["N", 0.6667, 0.1667, 0.2395], ["N", 0.8333, 0.5, 0.2395], ["N", 0.0, 0.8333, 0.2395], ["N", 1.0, 0.3333, 0.2395], ["H", 0.3333, 1.0, 0.2617], ["H", 0.1667, 0.1667, 0.2617], ["H", 0.3333, 0.5, 0.2617], ["H", 0.5, 0.8333, 0.2617], ["H", 0.6667, 0.6667, 0.2617], ["H", 0.6667, 0.1667, 0.2617], ["H", 0.8333, 0.5, 0.2617], ["H", 0.0, 0.8333, 0.2617], ["H", 1.0, 0.3333, 0.2617], ["O", 0.4987, 0.9772, 0.9608], ["O", 0.1914, 0.9762, 0.8948], ["Al", 0.1113, 0.4889, 0.6725], ["O", 0.9405, 0.4624, 0.9603], ["Mg", 0.7187, 0.879, 0.8302], ["O", 0.4656, 0.6367, 0.7507], ["O", 0.2875, 0.4972, 0.6951], ["O", 0.7603, 0.1303, 0.8614], ["Al", 0.804, 0.4937, 0.9413], ["O", 0.7789, 0.5728, 0.819], ["O", 0.8671, 0.3771, 0.748], ["Mg", 0.6113, 0.5486, 0.7935], ["Mg", 0.4543, 0.0352, 0.7819], ["Mg", 0.9921, 0.1564, 0.6725], ["O", 0.059, 0.3253, 0.8093], ["Al", 0.344, 0.5127, 0.6587], ["Mg", 0.204, 0.8149, 0.8839], ["O", 0.4931, 0.2398, 0.7888], ["Al", 0.4401, 0.8616, 0.829], ["O", 0.9962, 0.8191, 0.7995], ["O", 0.1434, 0.1862, 0.9052], ["O", 0.3146, 0.1404, 0.6498], ["O", 0.3861, 0.4288, 0.7952], ["Mg", 0.5113, 0.1451, 0.9375], ["O", 0.6033, 0.1139, 0.7524], ["O", 0.6965, 0.8509, 0.6504], ["Al", 0.0038, 0.0646, 0.9298], ["Mg", 0.8095, 0.3004, 0.6719], ["Mg", 0.0093, 0.3471, 0.9438], ["O", 0.5025, 0.8503, 0.6939], ["Al", 0.3484, 0.8262, 0.9439], ["O", 0.6826, 0.8384, 0.9582], ["Mg", 0.3235, 0.8287, 0.6698], ["Mg", 0.1182, 0.3485, 0.727], ["O", 0.0019, 0.9951, 0.6495], ["O", 0.2069, 0.0349, 0.7536], ["O", 0.8082, 0.4107, 0.9066], ["Mg", 0.3728, 0.6753, 0.8774], ["O", 0.3814, 0.1849, 0.9607], ["Al", 0.9935, 0.6847, 0.6725], ["Mg", 0.9072, 0.724, 0.7634], ["O", 0.956, 0.4743, 0.8534], ["O", 0.1867, 0.5101, 0.7551], ["O", 0.9015, 0.8852, 0.7476], ["O", 0.6531, 0.7423, 0.7979], ["O", 0.6739, 0.5334, 0.921], ["O", 0.5485, 0.4113, 0.7024], ["O", 0.3058, 0.9873, 0.6919], ["Mg", 0.3297, 0.2367, 0.7721], ["Al", 0.734, 0.149, 0.825], ["O", 0.9118, 0.8892, 0.915], ["O", 0.6699, 0.1122, 0.6982], ["O", 0.0527, 0.0047, 0.9606], ["O", 0.8496, 0.8517, 0.8498], ["O", 0.9767, 0.49, 0.6497], ["Mg", 0.0588, 0.059, 0.7336], ["O", 0.3482, 0.538, 0.9089], ["Mg", 0.2067, 0.8828, 0.7276], ["O", 0.3803, 0.8334, 0.9061], ["O", 0.1851, 0.3873, 0.9608], ["O", 0.8182, 0.1442, 0.6501], ["O", 0.4868, 0.4995, 0.6478], ["Al", 0.7953, 0.4335, 0.8335], ["Mg", 0.9959, 0.8962, 0.8779], ["O", 0.3153, 0.2212, 0.8535], ["O", 0.8109, 0.0619, 0.8064], ["O", 0.2063, 0.8362, 0.9593], ["O", 0.9926, 0.3365, 0.6946], ["Mg", 0.3797, 0.6822, 0.7176], ["Mg", 0.4986, 0.3731, 0.9421], ["O", 0.7212, 0.7119, 0.7035], ["Mg", 0.6526, 0.4883, 0.6651], ["O", 0.0273, 0.7631, 0.8545], ["Mg", 0.4784, 0.1348, 0.6694], ["Mg", 0.8025, 0.1833, 0.7355], ["Mg", 0.8205, 0.233, 0.8972], ["Mg", 0.6892, 0.0063, 0.9434], ["O", 0.0269, 0.3873, 0.9023], ["O", 0.1268, 0.6412, 0.6921], ["Al", 0.9827, 0.1562, 0.7916], ["Mg", 0.9995, 0.4241, 0.7793], ["O", 0.7171, 0.542, 0.7566], ["Mg", 0.2487, 0.3216, 0.8274], ["O", 0.0554, 0.6753, 0.9088], ["O", 0.146, 0.8098, 0.6483], ["O", 0.6509, 0.3151, 0.651], ["O", 0.641, 0.103, 0.9147], ["Al", 0.3297, 0.4818, 0.7644], ["O", 0.3654, 0.8496, 0.7397], ["O", 0.8347, 0.6787, 0.6501], ["O", 0.6402, 0.338, 0.852], ["O", 0.1683, 0.3713, 0.6485], ["O", 0.1119, 0.5915, 0.805], ["O", 0.8962, 0.1404, 0.9388], ["O", 0.5096, 0.9891, 0.6488], ["Al", 0.9786, 0.5134, 0.8925], ["O", 0.5455, 0.8312, 0.854], ["O", 0.0696, 0.7098, 0.7497], ["O", 0.3433, 0.6797, 0.9613], ["Al", 0.8937, 0.7459, 0.8308], ["Mg", 0.7454, 0.7269, 0.9351], ["O", 0.979, 0.185, 0.7528], ["Al", 0.5418, 0.9715, 0.7256], ["O", 0.8401, 0.547, 0.6973], ["Al", 0.8465, 0.8401, 0.6715], ["O", 0.4747, 0.5116, 0.9625], ["O", 0.8346, 0.9803, 0.6949], ["Al", 0.6588, 0.9782, 0.6705], ["O", 0.2823, 0.3329, 0.7424], ["Al", 0.6993, 0.5503, 0.7186], ["Al", 0.0974, 0.4734, 0.8328], ["O", 0.1296, 0.1291, 0.7988], ["Al", 0.3419, 0.5316, 0.9463], ["O", 0.2874, 0.7723, 0.8498], ["Al", 0.7676, 0.8637, 0.7252], ["O", 0.8662, 0.6689, 0.9594], ["Mg", 0.9802, 0.5449, 0.7245], ["O", 0.4356, 0.8098, 0.7928], ["O", 0.2305, 0.471, 0.8531], ["O", 0.272, 0.9413, 0.8027], ["Mg", 0.051, 0.8289, 0.9365], ["O", 0.5405, 0.0511, 0.8247], ["Mg", 0.1895, 0.3754, 0.8915], ["Mg", 0.344, 0.3215, 0.7035], ["O", 0.152, 0.1492, 0.6957], ["Mg", 0.143, 0.766, 0.8233], ["Mg", 0.4696, 0.2062, 0.8319], ["Mg", 0.6312, 0.394, 0.8903], ["Al", 0.5608, 0.7838, 0.7734], ["O", 0.6515, 0.9045, 0.744], ["Mg", 0.2339, 0.7082, 0.7701], ["Al", 0.1429, 0.9766, 0.7895], ["O", 0.4534, 0.2468, 0.9066], ["O", 0.6586, 0.3461, 0.9595], ["Mg", 0.5782, 0.9876, 0.8809], ["O", 0.0137, 0.8473, 0.6897], ["Mg", 0.6821, 0.3165, 0.7682], ["Al", 0.2826, 0.1584, 0.8905], ["O", 0.7922, 0.3152, 0.8068], ["O", 0.3099, 0.6478, 0.6483], ["Al", 0.1657, 0.0096, 0.6729]]}, "definitions": "The barrier for holes is the channel's valence edge less the insulator's, and that for electrons is the insulator's conduction edge less the channel's. By our own rule, the glass's valence edge passes over one filled level for every 20 anions, which in oxides usually puts it 0.2 to 0.7 eV under the highest, and with nitrogen can put it further. Its conduction edge passes over up to as many empty levels that are spread over fewer than ten atoms.", "run_times": ["r²SCAN and HSE06 on the channel's crystal (4 atoms): 11 s on 16 vCPUs (Intel Xeon).", "melt, quench and vibrations of the glass with PET-MAD, 6 runs (132 atoms): 1,480 to 3,333 s each on 4 vCPUs (AMD EPYC, Intel Xeon).", "r²SCAN relaxation of the glass in the DFT code, 6 runs (132 atoms): 103 to 296 s each on 16 vCPUs (AMD EPYC).", "levels of the glass in the DFT code, once with HSE06 and twice with dielectric-dependent PBE0, 6 runs (132 atoms): 271 to 443 s each on 16 vCPUs (AMD EPYC).", "melt and quench of the insulator on the channel with PET-MAD, 10 runs (309 atoms): 927 to 2,450 s each on 16 vCPUs (AMD EPYC, Intel Xeon).", "r²SCAN relaxation of the stack in the DFT code, 10 runs (399 atoms): 358 to 1,023 s each on 16 vCPUs (AMD EPYC, Intel Xeon)."]}